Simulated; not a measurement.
{"formula": "BaRhN", "space_group": "P4_2/mmc", "property": "surface energy and work function", "of": {"face": "(1 0 1)", "termination": "half a plane of Rh, with Ba at 0.87 Å beneath it as cut"}, "method": {"name": "r²SCAN on a slab", "program": "dft", "known_error": "In our r²SCAN tests, work functions were 0.2 eV too low on average and up to 0.7 (37 faces of 16 crystals), and five elements' mean surface energies within 21% of measurement; compounds' are untested."}, "notes": ["The surface stress is rough: in our test on one face of a metal, it went from 0.8 to 1.9 N/m with the mesh and the thickness.", "The cut leaves half of one plane on each side, and a face that ends in a whole plane can have very different values.", "The cut breaks 22.5 Ba–Rh (3.44 Å), 5.6 Ba–N (2.86 Å) and 2.8 Rh–N (1.90 Å) bonds per nm², for the two new faces together.", "The slab is bare and stoichiometric. A learned potential (PET-OMat) chose its cut and starting positions, from which r²SCAN relaxed it. A reconstruction may have been missed, and no other thickness was tried."], "caution": "Some of these results are doubtful; see the notes after them.", "structure": {"cell": {"a": 3.797, "c": 8.576}, "sites": [["Ba", "2e", 0, 0, 0.25], ["Rh", "2b", 0.5, 0.5, 0], ["N", "2c", 0, 0.5, 0]], "relaxed_in": "r²SCAN", "starting_structure": "a calculated one from the Open Quantum Materials Database", "slab": {"atoms": 60, "thickness_A": 17.4, "surface_cell": {"a": 3.8, "b": 18.76, "gamma": 90.0}}}, "values": {"surface_energy_J_per_m2": 0.96, "work_function_eV": 2.66, "tensile_surface_stress_averaged_over_directions_N_per_m": 1.0, "outer_atoms_move_out_from_slab_middle_A": {"Rh": -0.21}}, "ground_state": {"method": "r²SCAN", "program": "dft", "energy_above_hull_meV_per_atom": 32, "magnetic_order": "none"}, "notes_on_the_results": {"notes": ["Those differ slightly, which adds to the error of any difference between the runs, and can by itself fail a check.", "Another cut of this face gives 0.99 J/m², as the mean of its two sides.", "The remaining notes are on the crystal's structure and ground state.", "The crystal lies 32 meV per atom above another structure of this formula, one from our own calculations in space group P4/mmm."]}, "run_times": {"this_property": ["The learned potential PET-OMat, first guess at the structure, which DFT may not use (6 atoms): 8 s on 4 vCPUs (Intel Xeon).", "The learned potential PET-OMat, screening and relaxations of candidate slabs, 3 runs (at most 112 atoms): from 64 s (1 face) to 7.0 min (13 faces) on 16 vCPUs (AMD EPYC), summing to 9.2 min.", "r²SCAN relaxation in a fixed cell, 4 runs (cell with vacuum): from 32 s (24 atoms, 49 k-points, 4 steps) to 3.3 min (30 atoms, 40 k-points, 5 steps) on 16 vCPUs (Intel Xeon), summing to 8.0 min.", "r²SCAN single point (24 atoms, 121 k-points, cell with vacuum): 67 s on 16 vCPUs (Intel Xeon).", "r²SCAN single point, 6 runs: from 14 s (12 atoms, 968 k-points) to 1.8 min (48 atoms, 60 k-points, cell with vacuum) on 16 vCPUs (Intel Xeon), summing to 6.2 min.", "r²SCAN single point (6 atoms, 1,710 k-points): 47 s on 4 vCPUs (Intel Xeon).", "Together these used 6.6 vCPU-hours.", "These runs were for 4 cuts of its faces together."]}}